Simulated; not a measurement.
{"step": "(Cp)* → cyclo[CCHCHCHCH]* + H*", "abbreviations": {"Cp": "cyclopentadienyl, C5H5"}, "face": "NiAl(100)", "about": "Part of a network of reactions for the thermal atomic layer deposition of NiAl on itself. The slab was cut from the crystal at rev-vdW-DF2's lattice (a = 2.881 Å), and is 8.6 Å thick, with its lowest 57% of atoms held and Al outermost. In rev-vdW-DF2 its surface energy is 26% above that of the lowest face that was tried, (110), at chemical potentials midway between those of the film's equilibria with its two neighbouring solids. In rev-vdW-DF2's tests of this slab with Cl, CO and an adatom, a finer k-mesh than the energies' moved an energy of adsorption by up to 0.02 eV (1.4%), a wider cell (where the site was the same) by 0.007 eV (0.4%), and more held layers by 0.03 eV (1.9%), where the percentages are of those energies' mean size.", "method": "Plane-wave PAW DFT in our DFT code. rev-vdW-DF2 made the structures and vibrations, from starts that learned potentials proposed, and r²SCAN+rVV10, optB88-vdW and RPBE are single points on those structures. optB88-vdW is close kin to rev-vdW-DF2, so their agreement shows little, and RPBE has no dispersion, so it binds large fragments too weakly. A star marks what is adsorbed. Each fragment is alone in its cell on a clean face, where a film that grows is crowded and rough. Energies are electronic, with no zero-point energy unless they say so. The slab is Al48Ni36, with its lowest 48 atoms held, in a cell of 1.00 nm² by 25 Å, with a dipole correction. Its k-mesh is 2×2 shifted for structures and 3×3 shifted for energies, which are extrapolated from a Gaussian smearing of 0.2 eV. Each energy had a search for lower electronic states. rev-vdW-DF2's also tested for a magnet, and the other methods have spin only where it found one. Wavenumbers are with the slab held still, so by the reduced mass the stretch of a bond to one of its atoms is too low, by up to about half where that atom is much the lighter. Reactants and products are each at their lowest found, and apart, from runs that aren't among those timed here. Atoms count as bonded within 1.22 times the sum of their covalent radii plus 0.1 Å, and hollows of different stacking aren't told apart.", "search": "The learned potential PET-MAD began 18 scans and 40 guesses with the bonds half made, and refined the lowest, which it also tried at 24 other places. Another learned potential climbed from 32 copies of the lowest tops. DFT tried 3 of the lowest paths, and a lower one may exist. Moves between sites and conformers are taken to be faster than the step. One calculator jumped between all these structures, which is the likely cause of any warning on its trajectory's energy.", "known_errors": ["Against 15 barriers of small molecules on Ru, Rh, Ir and NiAl, derived from measurements (three are those of functionals that match molecular beams, one of them RPBE), the mean absolute error was 0.41 eV (46% of the mean size) in rev-vdW-DF2, 0.50 (55%) in r²SCAN+rVV10, 0.35 (39%) in optB88-vdW and 0.16 (18%) in RPBE. On average rev-vdW-DF2 put the 7 from the gas 0.56 eV (77%) too low, the 5 splittings on the surface 0.29 eV (31%) too low and the 3 recombinations 0.28 eV (22%) too high. In rev-vdW-DF2, 29 differences between them of over 0.2 eV (0.87 on average) were 58% off, and 86% had the right sign. So rev-vdW-DF2 missed our pass mark (0.2 eV and 25%, with differences under 50% off and 85% right in sign). RPBE met it. Trends between faces are barely tested. No measured case had a halogen, a precursor or a large ligand, or was on Mo or a silicide.", "A random 162 steps were searched again on PET-MAD alone, about three times as hard and from another seed. In rev-vdW-DF2 its top was over 0.1 eV lower (about 14% of a typical barrier) in 24, and that much higher in 11. Only 10 of the lower ones were converged saddles that lead to the products, and those were at most 0.5 eV lower.", "As a test of the program alone, VASP made r²SCAN+rVV10 single points on the same structures for 1099 steps of smaller fragments without spin. Its barriers differed from our DFT code's by a mean 0.004 eV (0.6% of their mean size), and by at most 0.03."], "outcome": "The top is a saddle that was converged on DFT's forces, with a negative curvature along its mode. DFT relaxations from its two sides gave the structures before and after it. Those could stop at 0.05 eV/Å, so either may be a shelf and no true minimum.", "top_above_the_reactants_eV": {"rev-vdW-DF2": 1.55, "r²SCAN+rVV10": 1.56, "optB88-vdW": 1.63, "RPBE": 1.66, "range": "0.11 eV, 7% of their mean size (0.08 eV without RPBE)"}, "reaction_energy_eV": {"rev-vdW-DF2": 0.23, "r²SCAN+rVV10": 0.15, "optB88-vdW": 0.21, "RPBE": 0.24, "range": "0.09 eV, 43% of their mean size (0.08 eV without RPBE)", "signs": "agree"}, "rates": {"about": "By transition-state theory, at kT/h over the highest in free energy of the top and the two sides, with no tunnelling, diffusion or count of equivalent paths. Where two fragments meet, a constant is per site, and is to be multiplied by both coverages. The adsorbate's atoms vibrate harmonically on a rigid slab, with imaginary modes and those under 50 cm⁻¹ raised to that, which understates the entropy of what is loosely bound.", "°C": [200, 300, 400], "forward": {"rev-vdW-DF2_zero_point_change_to_the_top_eV": -0.16, "rev-vdW-DF2_prefactor_over_the_top_at_300_°C_per_s": "7.7e+12", "log10_rate_constant_per_s": {"rev-vdW-DF2": [-2.0, 0.6, 2.5], "r²SCAN+rVV10": [-2.1, 0.6, 2.5], "optB88-vdW": [-2.8, 0.0, 1.9], "RPBE": [-3.2, -0.4, 1.7], "range": [1.2, 1.0, 0.8], "range_without_RPBE": [0.8, 0.6, 0.6]}}, "backward": {"rev-vdW-DF2_zero_point_change_to_the_top_eV": -0.03, "rev-vdW-DF2_prefactor_over_the_top_at_300_°C_per_s": "2.2e+12", "log10_rate_constant_per_s": {"rev-vdW-DF2": [-1.5, 0.9, 2.6], "r²SCAN+rVV10": [-2.3, 0.2, 2.0], "optB88-vdW": [-2.4, 0.1, 2.0], "RPBE": [-2.5, 0.1, 1.9], "range": [1.0, 0.8, 0.7], "range_without_RPBE": [0.9, 0.8, 0.6]}}}, "in_rev-vdW-DF2": {"apart": {"(Cp)*": "C to 1 Al (×5)", "cyclo[CCHCHCHCH]*": "C to 1 Al (×3)", "H*": "H to 1 Al"}, "along_the_path": {"before": {"eV_against_the_top_on_the_structures_mesh": -0.05, "parting_C3–H4_Å": 1.23, "bonded": "C to 1 Al (×5); H to 1 Al and 1 Ni"}, "top": {"eV_against_the_top_on_the_structures_mesh": 0.0, "parting_C3–H4_Å": 1.52, "bonded": "C to 1 Al (×4); H to 1 Al and 1 Ni"}, "after": {"eV_against_the_top_on_the_structures_mesh": -0.25, "parting_C3–H4_Å": 2.2, "bonded": "C to 1 Al (×3); H to 1 Al and 1 Ni"}}, "at_the_top": {"bonds_to_the_slab_Å": {"C1–Al(s)": [2.08], "C3–Al(s)": [1.99], "H4–Ni(s)": [1.61], "H4–Al(s)": [1.96], "C5–Al(s)": [2.07], "C7–Al(s)": [2.55]}, "own_bonds_Å": {"C1–C3": 1.5, "C3–C5": 1.5, "C5–C7": 1.48, "C1–C9": 1.48, "C7–C9": 1.38}, "bader_charge_e": -2.22, "bader_charges_e": {"C1": -0.52, "C3": -0.66, "C5": -0.53, "C7": -0.2, "C9": -0.17}, "work_function_eV": {"clean": 4.22, "with_it": 3.89}, "d_band_centre_of_the_bonded_atoms_when_clean_eV": -1.98, "largest_move_of_a_slab_atom_Å": 0.19, "wavenumbers_cm-1": "321i 81 178 217 255 282 473 565 597 720 726 775 801 821 893 928 931 996 1011 1062 1097 1167 1185 1230 1309 1445 2942 2955 3073 3090", "structure_Å": "C1 0.00 0.00 1.93; H2 -0.32 -0.81 2.61; C3 -1.00 1.05 1.54; H4 -0.41 1.17 0.14; C5 -0.46 2.41 1.91; H6 -1.04 3.02 2.62; C7 0.95 2.13 2.30; H8 1.65 2.89 2.65; C9 1.20 0.77 2.32; H10 2.13 0.33 2.67; Al(s) 0.24 -0.87 0.05; Al(s) -2.34 0.79 0.10; Ni(s) -0.12 1.22 -1.44; Al(s) -0.59 3.30 0.05; Al(s) 1.90 1.63 -0.01"}}, "run_times": ["a search for a fragment's poses with the learned potential PET-MAD (94 atoms): 354 s on 16 vCPUs (Intel Xeon).", "a search for a step's saddles with the learned potential PET-MAD (94 atoms): 1,114 s on 16 vCPUs (AMD EPYC).", "rev-vdW-DF2 search for a saddle and its ends in our DFT code, with the learned potential PET-MAD choosing the steps, 2 runs (94 atoms): 441 to 691 s each on 16 vCPUs (Intel Xeon).", "rev-vdW-DF2 relaxation of a slab in our DFT code (84 atoms): 53 s on 16 vCPUs (Intel Xeon).", "rev-vdW-DF2 single point on a slab in our DFT code, with a search for lower electronic states, 3 runs (84 to 94 atoms): 25 to 516 s each on 16 vCPUs (AMD EPYC, Intel Xeon).", "r²SCAN+rVV10 single point on a slab in our DFT code, with a search for lower electronic states, 2 runs (84 to 94 atoms): 214 to 267 s each on 16 vCPUs (AMD EPYC, Intel Xeon).", "optB88-vdW single point on a slab in our DFT code, with a search for lower electronic states, 2 runs (84 to 94 atoms): 37 to 41 s each on 16 vCPUs (AMD EPYC, Intel Xeon).", "RPBE single point on a slab in our DFT code, with a search for lower electronic states, 2 runs (84 to 94 atoms): 34 to 58 s each on 16 vCPUs (AMD EPYC, Intel Xeon).", "searches for saddles and their ends with a learned potential, and not DFT (94 atoms): 30 s on one shared H100.", "rev-vdW-DF2 force constants of an adsorbate by finite differences in our DFT code, 2 runs (94 atoms): 532 to 1,160 s each on 16 vCPUs (AMD EPYC, Intel Xeon)."]}